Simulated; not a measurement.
{"formula": "Rh(NH3)3Cl3", "space_group": "P2_1/m", "property": "band gap", "method": {"name": "HSE06, without phonons or spin–orbit coupling, but for the values that name the coupling", "program": "dft", "known_error": "In our tests on crystals of molecules or rare-gas atoms, HSE06's gap was 2 to 4.6 eV narrower than our G₀W₀'s and 3.8 narrower than one measured band gap, though 0.3 above one edge of absorption."}, "notes": ["If this gap lies between the filled and the empty d levels of Rh, excitations within that shell can absorb light far below it.", "HSE06's band edges were sought on its k-mesh, at points where the ground state's bands lie at or near their edges, and where its own levels pointed to a narrower gap. So a place that symmetry doesn't fix is usually taken from those bands, and is only rough.", "Coordinates of k are in the reciprocal axes of the conventional cell."], "structure": {"cell": {"a": 5.417, "b": 9.691, "c": 6.534, "beta": 94.81}, "sites": [["Rh", "2e", 0.0174, 0.25, 0.2872], ["N", "2e", 0.1982, 0.25, 0.0241], ["N", "4f", 0.2541, 0.0988, 0.4048], ["H", "2e", 0.3869, 0.25, 0.0501], ["H", "4f", 0.1471, 0.1645, 0.9398], ["H", "4f", 0.2328, 0.0113, 0.318], ["H", "4f", 0.2207, 0.0719, 0.5514], ["H", "4f", 0.4361, 0.127, 0.4068], ["Cl", "2e", 0.8124, 0.25, 0.5964], ["Cl", "4f", 0.2498, 0.5757, 0.8568]], "relaxed_in": "r²SCAN+rVV10", "starting_structure": "a calculated one from the Materials Project"}, "values": {"band_gap_eV": 4.38, "gap_type": "indirect", "valence_top_at": "zone-boundary point k = (0.5, 0, −0.5)", "conduction_bottom_at": "zone-boundary point k = (0.5, 0, 0)", "least_direct_gap_eV": 4.41, "least_direct_gap_at": "near k = (0.5, 0.39, −0.5)", "band_gap_with_spin_orbit_eV": 4.37}, "ground_state": {"method": "r²SCAN+rVV10", "program": "dft", "energy_above_hull_meV_per_atom": 0, "band_gap_eV": 2.94, "magnetic_order": "none"}, "notes_on_the_results": {"notes": ["The gap with spin–orbit coupling is HSE06's, less the 0.01 eV that the coupling takes from the gap in r²SCAN on this structure."]}, "run_times": {"this_property": ["HSE06 single point with band energies (32 atoms, 45 k-points, bands at 9 k-points): 19 s on 16 vCPUs (AMD EPYC).", "r²SCAN single point (32 atoms, 36 k-points): 10 s on 4 vCPUs (AMD EPYC).", "r²SCAN single point (32 atoms, 120 k-points): 11 s on 16 vCPUs (AMD EPYC).", "r²SCAN single point with band energies, 3 runs (32 atoms, 36 k-points): from 7 s (bands at 19 k-points) to 13 s (bands at 95 k-points) on 16 vCPUs (AMD EPYC), summing to 29 s.", "r²SCAN+SOC single point with band energies (32 atoms, 36 k-points, with a search for the band edges over many further k-points): 16 s on 16 vCPUs (AMD EPYC).", "Together these used 21 vCPU-minutes.", "Of these, the runs added for a study of the band edges with spin–orbit coupling (methods run: r²SCAN, r²SCAN+SOC) used 16 vCPU-minutes.", "A calculation may also rest on runs that weren't added for it."]}}